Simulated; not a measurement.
{"stack_from_the_bottom_up": "Ir(111) | about 12 Si atoms per nm² | Ir(111)", "subject": "The electrical resistance and the adhesion of a join that holds foreign atoms, such as an etch, a precursor or the air leaves, as at the floor of a via in a chip's wiring.", "series": ["Conductors on both sides of about 12 Si atoms per nm² (what changes is the conductor)", "Si between two crystals of Ir(111) (what changes is its amount)", "About 12 foreign atoms per nm² between two crystals of Ir(111) (what changes is their element)"], "method": {"structure": "Plane-wave PAW r²SCAN in our DFT code, at 0 K, with a smooth cutoff centred on 570 eV and no spin–orbit coupling. The slab has 96 atoms and 58 Å², with vacuum beyond it and a dipole correction. Its crystals share one plane lattice, at which each bulk was relaxed along the normal. Each lead's outer planes keep that bulk's spacing, and the upper ones move as one block. The rest was relaxed with 12 k-points in the plane and 0.2 eV of Gaussian smearing, without spin.", "search": "The learned potentials PET-MAD-XS and PET-MAD proposed forms, in 720 relaxations and short anneals. Those varied each crystal's translation and twin, the foreign atoms' places, and the number of each lead's atoms at its face (by whole formula units), which come from or go to its bulk. 4 of 4 independent searches ended within 0.01 J/m² of PET-MAD's lowest. r²SCAN relaxed 12 forms, and the lowest that kept both leads' crystals whole is given, whose start PET-MAD had put 0.10 J/m² over its own. The faces, their orientation and the repeat were chosen, and the foreign atoms were kept at the join and from forming a gas's molecules, so their loss wasn't tried.", "resistance": "Landauer transmission at zero bias between two semi-infinite perfect crystals, from plane-wave PAW DFT in our DFT code, in r²SCAN, PBEsol, LAK (the meta-GGA of Lebeda, Aschebrock and Kümmel) and PBEsol+SOC (with spin–orbit coupling), all on one structure. The junction's potential comes from a slab of 186 atoms, with about 15 Å or more of each crystal, k-points that span 38 Å or more, a Gaussian smearing of 0.1 eV and no search for lower electronic states. Each crystal's potential comes from a bulk run of its own. The plane waves fade out smoothly around 570 eV in r²SCAN, 330 eV in PBEsol, 570 eV in LAK and 330 eV in PBEsol+SOC. The conductance per area, G, is averaged over the electrons' energies at 300 K, with the atoms at rest, and is summed over 100 inequivalent k-points in r²SCAN, on a fixed mesh of 14×14. With G₁ and G₂ the perfect crystals' ballistic conductances, the specific resistance is 1/G − (1/G₁ + 1/G₂)/2, a formula that takes the arriving electrons' directions to be randomised. 1 fΩ m² is 10⁻¹⁵ Ω m².", "adhesion": "The work of separation is the least that was found for a cut at the join, with the foreign atoms free to take any place on either face, so a fast crack may need more. The leads' atoms only relax after each such move, though that can rebuild a face. None comes from or goes to the bulk on parting, so the faces keep any vacancies of the join. The potentials relaxed 691 partings, and r²SCAN their best 5. Those came from two independent searches, whose works agreed within 0.01 J/m². They tried other places for the foreign atoms only in cuts that ran among them or within about a plane of the nearest, though then from any depth, and only relaxed the other cuts. Each half keeps the stack's plane lattice, and was shaken and relaxed by r²SCAN, with no other search for reconstructions. The energies are single points with 28 k-points and 0.15 eV of smearing, extrapolated to none, each with a search for lower electronic states, which tries other magnetic orders in r²SCAN only. PBEsol and RPBE use r²SCAN's structures, scaled evenly to their own mean volume of the two leads."}, "checks_and_errors": {"resistance": "This method missed its lab check. On sharp joins of 27 pairs of elemental metals, the main method differed from the resistances measured in cold, mostly sputtered multilayers by a factor of 1.8 on average, with 16 too high, and several off by over threefold. A magnet counted by a quarter of the sum of its two spins' resistances. Without the 4 pairs that mix most in those samples the mean factor was 1.6. Where two pairs' measurements differ by over 75%, it ordered them rightly 83% of the time. Through a layer of h-BN it was many orders of magnitude under the one measurement, whose transferred sheet may not have been in clean contact. We found no usable measurement for a conducting liner, a residue or a compound's join. As a second code, SIESTA with TBtrans repeated 88 of our smaller junctions in PBEsol, on the same structures and by the same formula. Of those, 53 had a liner or residue, and 81 were drawn at random. It gave no result on 2 more. It hadn't finished 2 more. Our DFT code's whole resistance differed from SIESTA's by a median 1.9%, and by at most 17%.", "adhesion": "Works of adhesion missed our lab check, on 12 similar pairs, nearly all with Cu. Clean cells at 0 K differed from the measurements, most of which were made hot, by 99% of their size on average (10 too high).", "our_tests_of_these_stacks": "In 12 stacks, longer leads with refined k-points moved the resistance by under 4%, but by 9% through graphene. In eight, denser k-points moved the work by under 1%. The structure is far less sure. Nearly tied forms have differed twofold in resistance. In ten such joins a repeat of 1.6 to 2 times the area, with nearly the same amount, changed the resistance by a median 11% and by up to 33%. It changed the work by a median 11% and by up to 43%, except that the weakest join's doubled. Those changes include any misses of the searches. In 12 drawn at random, a search of twice the effort from another seed ended over 0.01 J/m² lower twice and higher twice, by up to 0.09 J/m² (about 4% of a typical work). ", "limits": "A join with foreign atoms is in the lowest form that was found with the conductors' faces free to rearrange, and not as a process would leave it. Leads of one conductor are aligned or twinned, so their clean join has no ordinary grain boundary and little or no resistance, whereas two conductors' has its own. The repeat is too small for wide islands. Semilocal functionals can make an oxide or a halide conduct too well."}, "layers_in_r²SCAN": {"lower Ir": {"crystal": "fcc", "surface_cells": 9, "principal_strains_in_the_plane_percent": [0.0, 0.0], "strain_along_the_normal_percent": 0.0}, "Si": {"atoms": {"Si": 7}, "atoms_per_nm2": 12.1, "range_of_their_heights_A": 2.26}, "upper Ir": {"crystal": "fcc", "surface_cells": 9, "principal_strains_in_the_plane_percent": [0.0, 0.0], "strain_along_the_normal_percent": 0.0, "least_angle_between_its_closest_rows_and_those_of_the_crystal_below_deg": 0, "orientation": "the lower lead's, turned by 180° about the normal"}, "the_conductor's_atoms_at_the_join_beyond_two_perfect_faces": -1}, "resistance": {"by_method": {"r²SCAN": {"specific_resistance_fOhm_m2": 0.99, "conductance_per_fOhm_m2": 0.6591, "perfect_crystal's_ballistic_conductance_per_fOhm_m2": 1.9, "percent_of_channels_reflected": 65.2, "change_in_the_resistance_on_every_other_k_point_percent": 2.5}, "PBEsol": {"specific_resistance_fOhm_m2": 0.967, "conductance_per_fOhm_m2": 0.6693, "perfect_crystal's_ballistic_conductance_per_fOhm_m2": 1.9, "percent_of_channels_reflected": 64.7, "change_in_the_resistance_on_every_other_k_point_percent": 1.1}, "LAK": {"specific_resistance_fOhm_m2": 1.05, "conductance_per_fOhm_m2": 0.6305, "perfect_crystal's_ballistic_conductance_per_fOhm_m2": 1.86, "percent_of_channels_reflected": 66.1, "change_in_the_resistance_on_every_other_k_point_percent": 2.5}, "PBEsol+SOC": {"specific_resistance_fOhm_m2": 1.01, "conductance_per_fOhm_m2": 0.6414, "perfect_crystal's_ballistic_conductance_per_fOhm_m2": 1.81, "percent_of_channels_reflected": 64.6, "change_in_the_resistance_on_every_other_k_point_percent": 0.8}}, "range_across_methods_as_percent_of_their_mean": 8.2, "what_it_adds_to_a_via_of_10_by_10_nm_in_r²SCAN_ohm": 9.9}, "adhesion": {"the weakest cut": {"work_of_separation_J_m2": {"r²SCAN": 3.71, "PBEsol": 4.04, "RPBE": 2.98}, "Si_atoms_on_each_half": {"lower": 7, "upper": 0}, "outer_layers_of_each_relaxed_half_ending_at_its_face": {"lower": "9 Ir / 6 Si / 8 Ir + 1 Si", "upper": "9 Ir / 9 Ir"}, "work_functions_of_the_parted_faces_in_r²SCAN_eV": {"lower half": 5.0, "upper half": 5.54}}}, "other_low_forms": [{"upper_lead's_orientation": "turned by 180° about the normal from the given form's", "r²SCAN_energy_over_the_given_form_J_m2": 0.036, "the_conductor's_atoms_at_the_join_beyond_two_perfect_faces": 1, "r²SCAN_specific_resistance_fOhm_m2": 1.82}, {"r²SCAN_energy_over_the_given_form_J_m2": 0.058, "the_conductor's_atoms_at_the_join_beyond_two_perfect_faces": 0, "r²SCAN_specific_resistance_fOhm_m2": 0.705}], "with_copper_for_comparison": {"Cu(111) | about 12 Si atoms per nm² | Cu(111)": {"specific_resistance_fOhm_m2": {"r²SCAN": 0.41, "PBEsol": 0.388, "LAK": 0.439}, "work_of_separation_J_m2": {"r²SCAN": 2.28, "PBEsol": 2.53, "RPBE": 1.69}, "notes": ["On parting, 6 Cu of the leads moved by over 1 Å (up to 2.6), and the work includes whatever that rebuilding gains."]}}, "bonds_and_charges_in_r²SCAN": {"Si": {"its_atoms": {"Si": {"atoms": 7, "mean_bader_charge_e": 1.51}}, "their_neighbours": {"Si-Si": {"shortest_A": 2.93}, "Si-Ir": {"shortest_A": 2.4, "within_3.02_A": {"for_each_atom": 6.4, "mean_A": 2.47}}}, "the_leads'_atoms_within_its_range_of_heights": {"Ir": {"atoms": 8, "mean_bader_charge_e": -0.66}}, "the_leads'_atoms_that_it_touches_beyond_that_range": {"Ir": {"atoms": 11, "mean_bader_charge_e": -0.49}}}, "the leads' deeper relaxed planes": {"lower Ir": {"Ir": {"atoms": 18, "mean_bader_charge_e": 0.01}}, "upper Ir": {"Ir": {"atoms": 15, "mean_bader_charge_e": 0.0}}}, "net_bader_charge_e_per_nm2": {"Si": 18.3}}, "notes": ["From the bottom up, the repeat's layers of atoms around the Si are 9 Ir / 9 Ir / 6 Si / 8 Ir + 1 Si / 9 Ir / 9 Ir, with 2.3, 1.9, 1.9, 2.3 and 2.2 Å between their mean heights. One plane there is crossed by no bond of under 3.13 Å between the leads' atoms."], "structure": {"about": "The relaxed slab. Its first 18 atoms and its next 18 are perfect crystal, which the lower and the upper lead continue.", "cell_A": [[8.1564, 0.0, 0.0], [-4.0782, 7.0637, 0.0], [0.0, 0.0, 35.0]], "atoms_A": [["Ir", 2.719, 3.139, 8.72], ["Ir", 1.359, 5.494, 8.72], ["Ir", 4.078, 0.785, 8.72], ["Ir", 5.438, 3.139, 8.72], ["Ir", 4.078, 5.494, 8.72], ["Ir", 6.797, 0.785, 8.72], ["Ir", 0.0, 3.139, 8.72], ["Ir", -1.359, 5.494, 8.72], ["Ir", 1.359, 0.785, 8.72], ["Ir", 1.359, 3.924, 6.5], ["Ir", 0.0, 6.279, 6.5], ["Ir", 2.719, 1.57, 6.5], ["Ir", 4.078, 3.924, 6.5], ["Ir", 2.719, 6.279, 6.5], ["Ir", 5.438, 1.57, 6.5], ["Ir", -1.359, 3.924, 6.5], ["Ir", -2.719, 6.279, 6.5], ["Ir", 0.0, 1.57, 6.5], ["Ir", -1.359, 5.494, 25.886], ["Ir", 0.0, 3.139, 25.886], ["Ir", 1.359, 0.785, 25.886], ["Ir", 4.078, 5.494, 25.886], ["Ir", 5.438, 3.139, 25.886], ["Ir", 6.797, 0.785, 25.886], ["Ir", 1.359, 5.494, 25.886], ["Ir", 2.719, 3.139, 25.886], ["Ir", 4.078, 0.785, 25.886], ["Ir", -2.719, 6.279, 28.106], ["Ir", -1.359, 3.924, 28.106], ["Ir", 0.0, 1.57, 28.106], ["Ir", 2.719, 6.279, 28.106], ["Ir", 4.078, 3.924, 28.106], ["Ir", 5.438, 1.57, 28.106], ["Ir", 0.0, 6.279, 28.106], ["Ir", 1.359, 3.924, 28.106], ["Ir", 2.719, 1.57, 28.106], ["Ir", 6.795, 0.783, 15.563], ["Ir", 5.402, 3.144, 15.392], ["Ir", 4.064, 5.461, 15.392], ["Ir", 1.378, 0.809, 15.393], ["Ir", 0.03, 3.144, 15.393], ["Ir", -1.364, 5.491, 15.607], ["Ir", 4.053, 0.807, 15.394], ["Ir", 2.716, 3.138, 15.252], ["Ir", 1.366, 5.462, 15.394], ["Ir", 5.449, 1.558, 13.128], ["Ir", 4.077, 3.923, 13.109], ["Ir", 2.715, 6.295, 13.128], ["Ir", -0.018, 1.559, 13.128], ["Ir", -1.363, 3.923, 13.139], ["Ir", -2.722, 6.276, 13.139], ["Ir", 2.715, 1.567, 13.109], ["Ir", 1.355, 3.923, 13.109], ["Ir", -0.003, 6.277, 13.138], ["Ir", 4.082, 2.35, 10.912], ["Ir", 2.717, 4.715, 10.912], ["Ir", 5.428, -0.005, 10.917], ["Ir", -1.362, 2.36, 10.917], ["Ir", -2.722, 4.707, 10.922], ["Ir", 0.004, -0.005, 10.917], ["Ir", 1.351, 2.35, 10.913], ["Ir", -0.002, 4.708, 10.922], ["Ir", 2.716, -0.001, 10.922], ["Ir", 4.056, 0.824, 19.204], ["Ir", 1.382, 5.457, 19.205], ["Ir", 0.048, 3.135, 19.204], ["Ir", 1.379, 0.826, 19.205], ["Ir", -1.362, 5.492, 19.036], ["Ir", 5.389, 3.134, 19.206], ["Ir", 6.797, 0.785, 19.056], ["Ir", 4.048, 5.453, 19.205], ["Ir", 1.351, 3.927, 21.488], ["Ir", 2.717, 1.561, 21.488], ["Ir", -0.007, 6.275, 21.464], ["Ir", -1.363, 3.927, 21.463], ["Ir", -0.019, 1.559, 21.469], ["Ir", -2.718, 6.274, 21.464], ["Ir", 4.083, 3.927, 21.491], ["Ir", 5.453, 1.557, 21.468], ["Ir", 2.715, 6.299, 21.468], ["Ir", -0.011, 4.714, 23.707], ["Ir", 1.354, 2.352, 23.682], ["Ir", -1.361, 7.051, 23.707], ["Ir", -2.711, 4.714, 23.705], ["Ir", -1.362, 2.362, 23.685], ["Ir", 0.005, -0.006, 23.685], ["Ir", 2.717, 4.712, 23.684], ["Ir", 4.08, 2.352, 23.683], ["Ir", 5.428, -0.006, 23.685], ["Si", 0.189, 4.597, 17.308], ["Si", 5.242, 4.596, 17.309], ["Si", 2.716, 0.22, 17.308], ["Si", 2.716, 6.076, 17.297], ["Si", 5.261, 1.669, 17.297], ["Si", 0.173, 1.669, 17.297], ["Si", 2.717, 3.138, 19.556]]}, "run_times": ["r²SCAN relaxation of a bulk crystal, in our DFT code (1 atoms): 6 s on 8 vCPUs (AMD EPYC).", "r²SCAN relaxation of the bulk crystals on their common plane lattice, in our DFT code (1 atoms): 10 s on 8 vCPUs (AMD EPYC).", "search for the stack's forms with the learned potentials PET-MAD-XS and PET-MAD, 4 runs (97 atoms): 825 to 1,409 s each on 16 vCPUs (AMD EPYC).", "r²SCAN relaxation of the stack, in our DFT code, 12 runs (96 to 99 atoms): 705 to 2,749 s each on 16 vCPUs (AMD EPYC, Intel Xeon).", "r²SCAN single point of a strained bulk crystal, in our DFT code (1 atoms): 11 s on 8 vCPUs (AMD EPYC).", "r²SCAN single point, in our DFT code, in which at least one calculation stopped for want of memory, 3 runs: 533 to 1,885 s each on 16 vCPUs (AMD EPYC, Intel Xeon).", "r²SCAN single point, in our DFT code, 3 runs (96 to 98 atoms): 67 to 79 s each on one H100.", "search for the weakest cut with the learned potentials PET-MAD-XS and PET-MAD, 2 runs (96 atoms): 246 to 280 s each on 16 vCPUs (AMD EPYC, Intel Xeon).", "r²SCAN relaxation of one of the parted halves, in our DFT code, 10 runs (36 to 60 atoms): 80 to 363 s each on 16 vCPUs (AMD EPYC, Intel Xeon).", "r²SCAN single point, in our DFT code, 2 runs (36 to 60 atoms): 585 to 1,032 s each on 16 vCPUs (AMD EPYC, Intel Xeon).", "PBEsol relaxation of a bulk crystal, in our DFT code (1 atoms): 5 s on 8 vCPUs (AMD EPYC).", "PBEsol single point, in our DFT code, 3 runs (36 to 96 atoms): 458 to 1,104 s each on 16 vCPUs (AMD EPYC, Intel Xeon).", "RPBE relaxation of a bulk crystal, in our DFT code (1 atoms): 5 s on 8 vCPUs (AMD EPYC).", "RPBE single point, in our DFT code, 2 runs (36 to 60 atoms): 668 to 1,014 s each on 16 vCPUs (Intel Xeon).", "RPBE single point, in our DFT code, in which at least one calculation stopped for want of memory: 534 s on 16 vCPUs (Intel Xeon).", "RPBE single point, in our DFT code (96 atoms): 38 s on one H100.", "r²SCAN transmission in our DFT code, 3 runs (186 to 188 atoms): 109 to 136 s each on one H100.", "PBEsol transmission in our DFT code (186 atoms): 86 s on one H100.", "LAK transmission in our DFT code (186 atoms): 116 s on one H100.", "PBEsol+SOC transmission in our DFT code (186 atoms): 470 s on one H100."]}